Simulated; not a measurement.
{"formula": "CaY2Ag3", "space_group": "P4/mmm", "property": "orbital make-up of the electronic states", "method": {"name": "r²SCAN, with Löwdin's projections of the states", "program": "our DFT code", "known_error": "In our tests on 61 crystals, our DFT code and VASP agreed within 0.05 eV on a centre and 1 point on a share nine times in ten, but another choice of orbitals often changes a share by 10 to 60% of itself, and typically moves a centre by 0.1 eV, or by 0.3 for an early metal's d and 0.7 for a metal's p."}, "notes": ["Our DFT code projects the states on free atoms' orbitals, made orthogonal by Löwdin's method, and our own script averages over energy, so counts and shares are approximate.", "A shell's centre is the mean energy of the middle 80% of its filled states, over all its element's atoms, and its marks are the means around their 10% and 90% points. Its count includes its share of the bonds, so a formally empty shell has one too.", "Energies are from the Fermi level, and states are counted down to −12 eV, or −17 for Y 4d. A shell may have gaps between its marks, so its centre is a mean and needn't be a level. Weight in a distant band can pull a mark far out, and the centre too.", "Densities of states are of both spins, and are converged to about 5%, except beside narrow peaks and in dips. Those at the Fermi level are averaged over about 0.1 eV, so beside a steep edge they take in its tail.", "The rest of the states lies in shells that aren't named, such as most elements' outer s, or in no orbital, as between the atoms. Most metals' empty p shells aren't projected on, so their neighbours' counts and shares take in part of that weight.", "The empty d shell of Ca is projected on for the shares, and not for the counts.", "The d shells of Ca and Y are wide enough to take in part of the neighbours' states, so their weight in the filled states and at the Fermi level can be too high."], "structure": {"cell": {"a": 3.631, "c": 11.033}, "sites": [["Ca", "1a", 0, 0, 0], ["Y", "2g", 0, 0, 0.3342], ["Ag", "1d", 0.5, 0.5, 0.5], ["Ag", "2h", 0.5, 0.5, 0.18]], "relaxed_in": "r²SCAN", "starting_structure": "a calculated one from the Alexandria database"}, "values": {"filled_shells": {"Y 4d": {"electrons_per_atom": 2.2, "centre_eV": -1.86, "lower_mark_eV": -5.3, "upper_mark_eV": -0.2}, "Ag 4d": {"electrons_per_atom": 9.8, "centre_eV": -5.15, "lower_mark_eV": -5.5, "upper_mark_eV": -4.7}}, "states_at_the_fermi_level_per_eV_per_atom": 0.61, "mean_states_per_eV_per_atom_in_ranges_from_the_fermi_level": {"−1.5 to 0 eV": 0.51, "−0.3 to 0 eV": 0.71, "0 to 0.3 eV": 0.62, "0 to 1.5 eV": 0.75}, "shares_at_the_fermi_level_percent": {"Y 4d": 51, "Ca 3d": 13, "Ag 4d": 4, "the rest": 32}, "states_at_the_fermi_level_per_eV_per_atom_of_its_element": {"Ca 3d": 0.47, "Y 4d": 0.93, "Ag 4d": 0.055}}, "ground_state": {"method": "r²SCAN", "program": "our DFT code", "energy_above_hull_meV_per_atom": 11, "magnetic_order": "none"}, "notes_on_the_results": {"notes": ["Within 1.5 eV of the Fermi level the density of states, per eV and atom and averaged over about 0.1 eV, is highest (1.20) at +0.70 eV. It stays above half of that from −0.53 to +0.93 eV. Within 1.5 eV of the Fermi level it is lowest (0.20) at the lower end of that range."]}, "run_times": {"this_property": ["Our DFT code, r²SCAN single point with density of states, 2 runs (6 atoms, 400 k-points, 1,944-point k-mesh for the density of states): 38 to 44 s each on 4 vCPUs (AMD EPYC).", "Of these, the runs added for the analysis of the shells (methods run: r²SCAN) used 2.5 vCPU-minutes.", "Of these, the runs added for the analysis of the Fermi level (methods run: r²SCAN) used 2.9 vCPU-minutes.", "A calculation may also rest on runs that weren't added for it."]}}